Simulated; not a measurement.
{"formula": "SrSnO2", "space_group": "Pmmn", "property": "lattice thermal conductivity", "of": {"temperature_K": 300}, "method": {"name": "the phonons' Boltzmann equation by relaxation times, with three-phonon and isotope scattering, and wave-like tunnelling between branches, on forces from r²SCAN+rVV10", "program": "The DFT code and phono3py 4.13, with our own scripts for the force constants", "known_error": "In our tests near 300 K, some in PBEsol, crystals that were too anharmonic for this method or had imaginary modes came out at 0.3 to 4 times the measured value."}, "notes": ["The crystal is taken as perfectly ordered, and any mixing of its elements on one kind of site, as in a solid solution, would usually lower the conductivity, and greatly if their masses differ widely.", "Wavevectors q are in the reciprocal axes of the conventional cell.", "The values leave out spin–orbit coupling.", "The remaining notes are on the crystal's structure and ground state.", "The gap in r²SCAN+rVV10 is typically 20 to 30% too narrow, by our tests."], "caution": "Some of these results are doubtful; see the notes after them.", "values": {"conductivity_W_per_m_K": null}, "structure": {"origin_choice": 2, "cell": {"a": 3.695, "b": 6.104, "c": 7.275}, "sites": [["Sr", "2a", 0.25, 0.25, 0.1135], ["Sn", "2a", 0.25, 0.25, 0.6348], ["O", "4e", 0.25, 0.0142, 0.8195]], "relaxed_in": "r²SCAN+rVV10", "starting_structure": "a calculated one from the Alexandria database"}, "ground_state": {"method": "r²SCAN+rVV10", "program": "dft", "energy_above_hull_meV_per_atom": 187, "magnetic_order": "none"}, "notes_on_the_results": {"notes": ["The conductivity isn't settled, since the fitted force constants give imaginary phonons, among them one of 2i cm⁻¹ at q = (0, 0, 1/3) (in the Brillouin zone of Pmmn), moving the atoms mostly along a, with 53% of its kinetic energy on Sr, 27% on Sn and 20% on O, which may be the fit's error or a real instability.", "With the imaginary modes simply left out, phono3py gives 3.8 W/(m K) at 300 K, as a mean over directions, with principal values from 1.2 to 5.8. That is by relaxation times and tunnelling, and without four-phonon scattering. It may be far off, and counts as no value. In our test in DFT, five real crystals with modes of up to 110i cm⁻¹ came out at 0.3 to 1.9 times their measured conductivities.", "Its harmonic spectrum, by frozen waves, leaves it unsettled whether any mode is imaginary. The lowest came out at 9i cm⁻¹ at q = (0, 0, 1/2)."]}, "run_times": {"this_property": ["Drawing of randomly displaced supercells: 1 s on 4 vCPUs (AMD EPYC).", "r²SCAN+rVV10 single point, 75 runs: from 4 s (24 atoms, 18 k-points) to 26 s (32 atoms, 18 k-points) on 16 vCPUs, summing to 13 min.", "r²SCAN+rVV10 single point (40 atoms, 3×3×3 k-mesh): 3 s on one H100 GPU.", "r²SCAN+rVV10 single point, 68 runs: from 8 s (24 atoms, 12 k-points) to 69 s (40 atoms, 12 k-points) on 4 vCPUs, summing to 30 min.", "r²SCAN DFPT permittivity and Born charges with their ground state (8 atoms, 144 k-points, further k-points of its own for the field's response): 2.4 min on 4 vCPUs (Intel Xeon Platinum 8488C).", "phono3py, harmonic phonons, after a fit of force constants to given forces (8 atoms, 1,377 q-points): 25 s on 16 vCPUs (Intel Xeon).", "phono3py, phonon Boltzmann transport by relaxation times with three-phonon scattering, after a fit of force constants to given forces (8 atoms, 1,377 q-points): 1.9 min on 16 vCPUs (AMD EPYC).", "Together these used 6.4 vCPU-hours and 3 s of an H100."]}}